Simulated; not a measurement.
{"formula": "V4WPt5", "space_group": "P4/mmm", "property": "altermagnetism and spin splitting", "method": {"name": "r²SCAN", "program": "dft", "known_error": "Its classing of a given order agreed with a second analysis for all 137 antiferromagnets in our tests, so it is as sure as the calculated order and structure."}, "notes": ["In the calculated order, spins are opposed in all of the V1–V1 pairs at 2.71 Å and in all of the V2–V2 pairs at 2.71 Å. An element's sites are numbered as they come in the structure. The real crystal's pattern can be another.", "The values leave out spin–orbit coupling."], "caution": "The crystal's structure or ground state is in some doubt; see the notes after the results.", "values": {"is_altermagnet": false, "largest_spin_moment_within_a_sphere_μB": 1.43}, "structure": {"cell": {"a": 2.713, "c": 19.697}, "sites": [["V", "2g", 0, 0, 0.2049], ["V", "2g", 0, 0, 0.4017], ["W", "1a", 0, 0, 0], ["Pt", "1d", 0.5, 0.5, 0.5], ["Pt", "2h", 0.5, 0.5, 0.103], ["Pt", "2h", 0.5, 0.5, 0.3047]], "relaxed_in": "r²SCAN", "starting_structure": "a calculated one from the Alexandria database"}, "ground_state": {"method": "r²SCAN", "program": "dft", "energy_above_hull_meV_per_atom": 47, "magnetic_order": "antiferromagnetic"}, "notes_on_the_results": {"notes": ["It isn't an altermagnet, since a translation takes one spin's atoms to the other's, which makes the two spins' bands the same at every k-point. None of the orders that were searched is one.", "The remaining notes are on the crystal's structure and ground state.", "Only some starts reach its moments, and DFT often gives such a metal moments that the real one lacks, so this one's may not be real."]}}